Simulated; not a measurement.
{"formula": "Ba5Se4S", "space_group": "Immm", "property": "refractive index and optical absorption", "method": {"name": "r²SCAN+rVV10 by independent particles, moved to HSE06's gap, without excitons, local fields, phonons or spin–orbit coupling", "program": "dft", "known_error": "In our tests on 54 crystals with direct gaps over 1.2 eV, it missed the refractive index measured below the gap by 3% on average, while Abbe numbers were about a quarter too high, and absorption near the edge was often only half the measured."}, "notes": ["The onsets share the error of HSE06's gap. In our tests on 150 semiconductors to which it gave 1 to 4 eV, HSE06 missed the measured gap by 0.3 eV on average, and was up to about 1 eV too narrow in ionic ones.", "Coordinates of k are in the reciprocal axes of the conventional cell.", "The remaining notes are on the crystal's structure and ground state.", "The gap in r²SCAN+rVV10 is typically 20 to 30% too narrow, by our tests."], "caution": "Some of these results are doubtful; see the notes after them.", "values": {"refractive_index_at_long_wavelengths": 2.17, "electronic_permittivity": 4.73, "refractive_index_at_589_nm": 2.3, "birefringence_at_long_wavelengths": 0.001, "birefringence_at_589_nm": 0.001, "abbe_number": 11, "onset_of_direct_absorption_at_1_per_μm_eV": 3.03, "onset_above_band_gap_eV": 0.19, "onset_of_direct_absorption_at_10_per_μm_eV": 3.3, "direct_absorption_at_589_nm_per_μm": 0, "efficiency_of_an_ideal_solar_cell_0.5_μm_thick_by_direct_absorption_percent": 4.1}, "structure": {"cell": {"a": 4.64, "b": 6.57, "c": 23.216}, "sites": [["Ba", "2a", 0, 0, 0], ["Ba", "4i", 0, 0, 0.2007], ["Ba", "4i", 0, 0, 0.4036], ["Se", "4j", 0.5, 0, 0.0996], ["Se", "4j", 0.5, 0, 0.3016], ["S", "2d", 0.5, 0, 0.5]], "relaxed_in": "r²SCAN+rVV10", "starting_structure": "a calculated one from the Alexandria database"}, "ground_state": {"method": "r²SCAN+rVV10", "program": "dft", "energy_above_hull_meV_per_atom": 4, "magnetic_order": "none"}, "notes_on_the_results": {"notes": ["Every transition is moved up by 0.52 eV, which makes the least direct gap 2.91 eV, as in HSE06. The band gap in HSE06 is 2.84 eV, and without phonons nothing is absorbed between the two.", "The transition across r²SCAN+rVV10's least direct gap, at the zone-boundary point k = (0, 0, 1), is forbidden or nearly so: its Kane energy 2|p|²/m is under 0.01 eV. The first transition at that point whose mean Kane energy is 1 eV or more lies 0.13 eV higher.", "The polarisations' onsets lie close together: their spread, from where one reaches 1 per μm to where all do, is 0.02 eV.", "Up to 10 eV, the mean ε₂, smoothed, has peaks of 7.3 at 6.6 eV and 7.5 at 7.4 eV.", "Sunlight (AM1.5G) offers 2.8 mA/cm² above the band gap of 2.84 eV, of which a film 500 nm thick on a mirror, with no reflection at its front, absorbs 1.8 by direct transitions. With only the radiative loss of a perfect absorber with that gap, a film's efficiency would be 4.1%.", "Spin–orbit coupling, which is left out, narrows the least direct gap by 0.06 eV, and may move the onsets by as much."]}, "run_times": {"this_property": ["HSE06 single point with band energies (10 atoms, 25 k-points, bands at 5 k-points): 29 s on 16 vCPUs (AMD EPYC).", "r²SCAN+rVV10 single point with independent-particle optics, 2 runs (10 atoms, 48 k-points): 34 s (1 k-point for the optics, 46 empty bands) and 13 min (86 empty bands) on 4 vCPUs (AMD EPYC).", "Together these used 61 vCPU-minutes."]}}